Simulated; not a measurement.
{"formula": "Zr3Rh9Sn3Si2", "space_group": "P-62m", "property": "optical response and colour of a metal", "method": {"name": "r²SCAN", "program": "dft", "known_error": "In our tests on 21 metals, its reflectance near 633 nm missed the measured one by 4 percentage points in the median, but by 19 to 28 in copper, TiN and AuAl₂, and in an earlier test by 38 in VN."}, "notes": ["The spectrum is that of independent particles, without local fields or spin–orbit coupling. The free electrons' damping isn't calculated, but taken as 0.1 eV. The transitions between bands are smeared by 0.1 eV, and their lifetimes, which would smooth peaks and dips, are left out.", "A reflectance is a flat surface's at normal incidence, and the colour is that of its mirror reflection in daylight. They and ε are means over polarisations. The film is free-standing and has that mean ε, and the sunlight is AM1.5G. The sphere is far smaller than the wavelength, and a value for a range is a mean over photon energy.", "The lowest plasmon is taken as the first energy at which ε₁ rises through zero with an ε₂ under 2, or under 5 if that zero is sharp. The strongest peak of energy loss can lie far higher. Over 8 eV ε₁ often grazes zero, so the plasmon can be many eV wide, and another zero could have counted. Its energy hasn't been tested against measurement."], "structure": {"cell": {"a": 9.543, "c": 3.497}, "sites": [["Zr", "3f", 0.4021, 0, 0], ["Rh", "3g", 0.186, 0, 0.5], ["Rh", "6k", 0.1795, 0.6945, 0.5], ["Sn", "3f", 0.7644, 0, 0], ["Si", "2c", "1/3", "2/3", 0]], "relaxed_in": "r²SCAN", "starting_structure": "a guess, made by putting other elements into another crystal's structure, and relaxing or resizing it with learned potentials"}, "values": {"unscreened_plasma_energy_of_free_electrons_eV": 3.62, "least_unscreened_plasma_energy_over_polarisations_eV": 1.82, "polarisation_of_plasmon_and_onset": "along c", "lowest_plasmon_eV": 18.76, "interband_onset_eV": null, "reflectance_percent": {"450 nm": 48, "550 nm": 50, "633 nm": 51, "650 nm": 52}, "permittivity_at_633_nm": {"ε1": 4.3, "ε2": 19}, "interband_ε2": {"0.5 eV": 51, "0.75 eV": 38, "1 eV": 26, "1.25 eV": 21, "1.5 eV": 22, "2 eV": 18, "3 eV": 17, "5 eV": 9.3}, "colour_CIELAB": {"L*": 76, "a*": -1, "b*": 1, "C*": 1}, "sunlight_absorbed_by_an_opaque_piece_percent": 45, "daylight_through_a_10_nm_film_percent": 23, "width_of_hyperbolic_range_eV": 0.0, "absorption_of_a_small_sphere_in_water_um2_per_um3": {"400 to 700 nm": 13, "700 to 1350 nm": 4.7}, "mean_interband_ε2_from_800_to_2500_nm": 30}, "ground_state": {"method": "r²SCAN", "program": "dft", "energy_above_hull_meV_per_atom": 20, "magnetic_order": "none"}, "notes_on_the_results": {"notes": ["The free electrons' plasma energy is 3.62 eV (1.8 across c and 5.7 along c). The plasmon is given for light polarised along c, where the crystal conducts best. That polarisation's ε₁ first rises through zero at 2.23 eV, but with an ε₂ of 15 that is too damped to count as a plasmon. The lowest zero that is sharp, or has little loss, is the plasmon at 18.76 eV.", "For light polarised along c, the ε₂ of the transitions between bands is already over 1 at 0.3 eV, the lowest energy that is looked at, so no onset is given. A clear window, in which it stays under 1 just above the plasmon, is looked for only where the plasmon lies under 5 eV.", "At 633 nm, by axis, ε is 8.1 + 20i across c and −3.2 + 16i along c. Depending on the polarisation, it reflects 49% across c and 54% along c, a contrast of 5 points.", "The absorption of a small sphere of it in water has no strong, clear peak between 0.5 and 5 eV, but rises to 53 μm² per μm³ by 5 eV. The sphere's plasmon needs ε₁ near −3.5 and a small ε₂.", "From 0.3 eV, the lowest energy that is looked at, to 2.22 eV, ε₁ is negative for one polarisation and positive for another, and that is the widest of several such stretches. But to count as hyperbolic it has to be larger in size than ε₂ in both, and no such range is 0.05 eV wide. Within that stretch it comes nearest at 1.26 eV, where ε is 14 + 20i across c and −18 + 26i along c."]}, "run_times": {"this_property": ["r²SCAN single point with independent-particle optics (17 atoms, 325 k-points, 269 bands, k·p interpolation between the k-points): 6.8 min on 4 vCPUs (Intel Xeon)."]}}